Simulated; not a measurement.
{"formula": "RbRa2IO6", "space_group": "R-3", "property": "relaxed structure and formation energy", "method": {"name": "r²SCAN", "program": "our DFT code", "known_error": "On oxides and halides in our tests, it missed measured formation enthalpies by 0.07 eV per atom and volumes by 1% on average."}, "notes": ["A learned potential took the relaxation's first steps, and DFT finished it. No distortion of lower symmetry was looked for, except any that an order of spins or orbitals brings, so the crystal may be unstable against one.", "The values with spin–orbit coupling rest on a further run, with no atom moved. All the others leave it out. In our tests on six compounds, our DFT code and VASP differed by 0.01 eV per atom on average in the coupling's effect on the formation energy.", "The hull is built from a list of measured and predicted phases of these elements, in the same method. Most of those were relaxed by a learned potential and then loosely by DFT, which in a few left the potential's cell as it was.", "The formation energy is relative to bcc Rb, bcc Ra, solid I₂ and O₂ molecules.", "Our list of phases has no other structure of this formula, so none was compared.", "Nearly all the compounds of Ra from which the hull is built are copies of like elements' compounds, so a missing competing phase is likelier than usual.", "Radium has no stable isotope, so this crystal is radioactive.", "The gap in r²SCAN is typically 20 to 30% too narrow, by our tests."], "values": {"formation_energy_eV_per_atom": -1.842, "energy_above_hull_meV_per_atom": 0, "cohesive_energy_eV_per_atom": 4.04, "band_gap_eV": 3.42, "gap_is_direct": false, "least_direct_gap_eV": 3.66, "density_g_per_cm3": 7.1, "volume_Å3_per_atom": 17.78, "magnetic_order": "none", "formation_energy_with_spin_orbit_eV_per_atom": -1.831, "band_gap_with_spin_orbit_eV": 3.42, "least_direct_gap_with_spin_orbit_eV": 3.67, "dimensions_of_bonding": 3, "is_polar": false, "nearest_neighbours_Å": {"I–O": 1.89, "Rb–O": 2.66, "Ra–O": 2.83}, "neighbours": {"Rb": "6 O at 2.66 Å [RbO₆ octahedron, angles 85 to 95°]", "Ra": "9 O (3 at 2.83, 3 at 3.03 and 3 at 3.28 Å) [3 more O at 3.64 Å]", "I": "6 O at 1.89 Å [IO₆ octahedron]", "O": "1 I at 1.89 Å, 1 Rb at 2.66 Å and 3 Ra (1 at 2.83, 1 at 3.03 and 1 at 3.28 Å)"}, "shortest_distances_of_other_pairs_Å": {"Rb–Ra": 3.79}, "lowest_mixture_of_other_formulas": [{"formula": "Ra5I2O12", "space_group": "Pnma", "share_of_atoms": 0.76, "formation_energy_eV_per_atom": -1.982, "structure_is_by_analogy": true}, {"formula": "Rb5IO6", "space_group": "C2/m", "share_of_atoms": 0.24, "formation_energy_eV_per_atom": -1.295, "structure_is_by_analogy": true}], "energy_above_that_mixture_meV_per_atom": -25}, "structure": {"cell": {"a": 6.414, "c": 14.976}, "sites": [["Rb", "3a", 0, 0, 0], ["Ra", "6c", 0, 0, 0.2529], ["I", "3b", 0, 0, 0.5], ["O", "18f", 0.0695, 0.2675, 0.573]], "relaxed_in": "r²SCAN", "before_relaxation": {"source": "a guess, made by putting other elements into another crystal's structure, with its cell estimated from like compounds, by learned potentials and a fit to DFT's volumes", "space_group": "R-3", "cell": {"a": 6.487, "c": 14.824}, "sites": [["Rb", "3a", 0, 0, 0], ["Ra", "6c", 0, 0, 0.2541], ["I", "3b", 0, 0, 0.5], ["O", "18f", 0.0604, 0.2651, 0.5754]]}}, "notes_on_the_results": {"notes": ["Through its 9 O, Ra shares a face with 1 I, edges with 6 Ra and 3 I, and corners with 6 Ra. Through its 6 O, I shares faces with 2 Ra, and edges with 6 Ra. That count leaves out Rb.", "The relaxed crystal is itself among the listed phases, one built by analogy with a form of RbBa₂IO₆.", "No moments survive from a start with parallel spins.", "The band gap is indirect, from the zone-boundary point k = (0.5, 0, 0.5) to Γ. The least direct gap lies at Γ. Here k is in the reciprocal axes of the conventional cell."]}, "run_times": {"relaxation_and_ground_state": ["The learned potential PET-MAD, first guess at the structure, which DFT may not use (10 atoms): 15 s on 4 vCPUs (AMD EPYC).", "Our DFT code, r²SCAN single point, 3 runs (10 atoms): from 5 s (50 k-points) to 47 s (4×4×4 k-mesh, spin-polarised) on 4 vCPUs (Intel Xeon), summing to 70 s.", "Our DFT code, r²SCAN relaxation (10 atoms, 4×4×4 k-mesh, 7 steps): 52 s on 4 vCPUs (Intel Xeon).", "Our DFT code, r²SCAN single point with band energies, 3 runs (10 atoms, 4×4×4 k-mesh): from 11 s (bands at 15 k-points) to 17 s (bands at 80 k-points) on 4 vCPUs (Intel Xeon), summing to 40 s.", "Our DFT code, r²SCAN+SOC single point with band energies (10 atoms, 50 k-points, bands at 10 k-points): 42 s on 16 vCPUs (Intel Xeon).", "Together these used 23 vCPU-minutes."]}}